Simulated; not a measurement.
{"formula": "Bi6GeSe10", "space_group": "R-3m", "property": "relaxed structure and formation energy", "method": {"name": "r²SCAN+rVV10", "program": "dft", "known_error": "On layered crystals in our tests, it missed measured formation enthalpies by 0.08 eV per atom and volumes by 1.9% on average. Its competing phases and elements may have used any of our builds. Put on one zero, their energies agreed within 0.13 meV per atom in nine of ten, but about one magnetic run in fifty ended in another state."}, "notes": ["The values with spin–orbit coupling rest on a further run, with no atom moved. All the others leave it out. In our tests on four compounds of Pb, formation energies lay 0.12 eV per atom below measured enthalpies on average without the coupling, and 0.03 below with it.", "The hull is built from a list of measured and predicted phases of these elements, in the same method. Most of those were relaxed by a learned potential and then loosely by DFT, which in a few left the potential's cell as it was.", "Without spin–orbit coupling, which lowers free atoms of Tl, Pb, Bi and Po, the cohesive energy is too high.", "A label such as Bi1 counts that element's sites, in the structure's order.", "The formation energy is relative to rhombohedral Bi, diamond Ge and trigonal Se.", "Our list of phases has no other structure of this formula, so none was compared.", "Its band edges weren't searched for again with spin–orbit coupling, so its gap with that may be too wide. Its two gaps alone don't show whether spin–orbit coupling has inverted the bands.", "Without spin–orbit coupling, the gap in r²SCAN+rVV10 of a compound of Pb, Bi or Po can be far wider than the real one, as it is in PbTe and Bi₂Te₃.", "With spin–orbit coupling a gap in r²SCAN+rVV10 is usually too narrow, unless the bands are inverted, so it needn't be nearer the real one than the gap without."], "caution": "Some of these results are doubtful; see the notes after them.", "values": {"formation_energy_eV_per_atom": -0.404, "energy_above_hull_meV_per_atom": 12, "cohesive_energy_eV_per_atom": 3.13, "band_gap_eV": 0.64, "gap_is_direct": true, "least_direct_gap_eV": 0.64, "density_g_per_cm3": 7.33, "volume_Å3_per_atom": 28.21, "magnetic_order": "none", "formation_energy_with_spin_orbit_eV_per_atom": -0.313, "band_gap_with_spin_orbit_eV": 0.07, "least_direct_gap_with_spin_orbit_eV": 0.07, "dimensions_of_bonding": 2, "is_polar": false, "nearest_neighbours_Å": {"Ge–Se": 2.84, "Bi–Se": 2.85}, "neighbours": {"Ge": "6 Se at 2.84 Å [GeSe₆ octahedron, angles 87 to 93°]", "Bi1, Bi2 and Bi3": "6 Se at 2.85 to 3.09 Å [BiSe₆ octahedron, angles 84 to 93°]", "Se1, Se3 and Se5": "3 Bi at 2.85 Å", "Se2": "6 Bi at 3.07 Å", "Se4": "3 Ge at 2.84 Å and 3 Bi at 3.09 Å"}, "lowest_mixture_of_other_formulas": [{"formula": "Bi2Se3", "space_group": "R-3m", "share_of_atoms": 0.882, "formation_energy_eV_per_atom": -0.439, "structure_is_from": "the Materials Project"}, {"formula": "GeSe", "space_group": "R-3m", "share_of_atoms": 0.118, "formation_energy_eV_per_atom": -0.242, "structure_is_from": "Alexandria"}], "energy_above_that_mixture_meV_per_atom": 12}, "structure": {"cell": {"a": 4.123, "c": 97.744}, "sites": [["Ge", "3a", 0, 0, 0], ["Bi", "6c", 0, 0, 0.2367], ["Bi", "6c", 0, 0, 0.2974], ["Bi", "6c", 0, 0, 0.4697], ["Se", "6c", 0, 0, 0.0519], ["Se", "6c", 0, 0, 0.1165], ["Se", "6c", 0, 0, 0.181], ["Se", "6c", 0, 0, 0.3492], ["Se", "6c", 0, 0, 0.4139]], "relaxed_in": "r²SCAN+rVV10", "before_relaxation": {"source": "a guess, made by putting other elements into a known structure and scaling its cell", "space_group": "R-3m", "cell": {"a": 4.229, "c": 96.387}, "sites": [["Ge", "3a", 0, 0, 0], ["Bi", "6c", 0, 0, 0.2354], ["Bi", "6c", 0, 0, 0.2946], ["Bi", "6c", 0, 0, 0.4702], ["Se", "6c", 0, 0, 0.0546], ["Se", "6c", 0, 0, 0.1174], ["Se", "6c", 0, 0, 0.1801], ["Se", "6c", 0, 0, 0.3525], ["Se", "6c", 0, 0, 0.415]]}}, "notes_on_the_results": {"notes": ["DFT reaches this structure both by itself and after a learned potential has taken the relaxation's first steps. Its relaxation looked for no distortion of lower symmetry, except any that an order of spins or orbitals brings. A separate calculation of its harmonic phonons, in the same method, gave an imaginary mode. That may mean that the crystal would distort at 0 K. These values are for the structure as given.", "With a gap as narrow as this crystal's, r²SCAN+rVV10 can put the wrong valley lowest, as it does in Ge.", "Through its 6 Se, Ge shares edges with 6 Ge and 6 Bi, and corners with 6 Bi. Through their 6 Se, Bi1 and Bi3 each share edges with 9 Bi, and corners with 3 Bi (Bi–Se–Bi 180°). Through its 6 Se, Bi2 shares edges with 3 Ge and 6 Bi, and corners with 3 Ge.", "The strongest bonds, judged by their lengths, form layers, and the shortest contact between those is Se–Se at 3.67 Å.", "The GeSe in the mixture lies 29 meV per atom below a measured form, which is in space group Pnma (COD 1528768).", "No moments survive from a start with parallel spins.", "The band gap is direct, at the zone-boundary point k = (0, 0, 1.5). Here k is in the reciprocal axes of the conventional cell."]}, "run_times": {"relaxation_and_ground_state": ["The learned potential PET-MAD, first guess at the structure, which DFT may not use (17 atoms): 16 s on 4 vCPUs (AMD EPYC).", "r²SCAN+rVV10 single point, 2 runs (17 atoms, 49 k-points, spin-polarised): 8 to 15 s each on 16 vCPUs (AMD EPYC).", "r²SCAN+rVV10 single point (17 atoms, 49 k-points): 14 s on 4 vCPUs (AMD EPYC).", "r²SCAN+rVV10 relaxation, 3 runs (17 atoms): from 10 s (100 k-points, 4 steps) to 16 s (49 k-points, 7 steps) on 16 vCPUs (AMD EPYC), summing to 37 s.", "r²SCAN+rVV10 single point with band energies (17 atoms, 64 k-points, bands at 48 k-points): 12 s on 16 vCPUs (AMD EPYC).", "r²SCAN+rVV10 single point with band energies (17 atoms, 64 k-points, bands at 3 k-points): 17 s on 4 vCPUs (AMD EPYC).", "r²SCAN+rVV10+SOC single point with band energies (17 atoms, 49 k-points, bands at 7 k-points): 24 s on 16 vCPUs (AMD EPYC).", "Together these used 29 vCPU-minutes."]}}